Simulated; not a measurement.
{"material": "amorphous SiO₂/largely crystalline HfO₂ with an oxide layer of 50% Al and 50% Ta", "family": "dipole layers between amorphous silica and largely crystalline hafnia", "design": {"dopant": "Ta", "codopant": "Al", "share": 50}, "added_cations_1e14_per_cm2": {"Al": 3.63, "Ta": 3.63}, "method": "Learned potentials made this structure. NEP89 quenched the two films, and PET-MAD relaxed them, and then, with every mass set to 25 u, melted the middle of the stack at 5000 K, held it at 3200 K for 4.5 ps, cooled it to 1400 K in 9 ps and then to 100 K, and relaxed it. r²SCAN at 500 eV (PAW, Γ point, dipole correction) then relaxed it for up to 12 steps, towards 0.12 eV/Å. Atoms tagged 0 stayed where the potentials put them, and those tagged 2 moved as one body. The undoped stacks' and crystalline oxides' values were calculated beforehand in the DFT code, with the same PAW files. A threshold shift is the vacuum step of a blank, which is the same stack with a layer of HfO₂, less this stack's.", "check_against_measurements": "This method missed its check: for six elements, differences between mean shifts were 0.32 V off, where 0.25 was allowed and predicting no change gives 0.44. That supports a large change's direction, and not its size. The other quantities are unchecked. Measured with Al alone, in other stacks: +40 mV for each 10¹⁴/cm² (Suarez-Segovia et al., IEEE Electron Device Letters), and +0.12 V for 0.56 nm of its oxide (Zheng et al., IEEE Transactions on Electron Devices, 2022).", "limits": "There is no silicon channel, gate metal or fixed charge, and the layer was put at the interface by hand. The potentials have no explicit long-range electrostatics. PET-MAD's energies favour large dipoles more than r²SCAN's do, so it probably exaggerates differences between layers. The slab's free faces can set its gap. The melt's height is fixed by an assumed volume for each oxide, which the added thickness mostly repeats.", "note": "This is one small glass. Its step scatters from glass to glass by 0.6 to 1.2 V, depending on the layer, so only the mean of many is a prediction. A state's shares are as the DFT code divides it among the atoms, and another division would give other shares.", "zero_of_the_shifts": "The blank only adds HfO₂ to HfO₂, which should shift nothing, yet its vacuum step lies 0.26 ± 0.05 V from that of the stack with no layer, for an unknown cause. So the zero of these shifts is unsure by about that much, and those from the blank were mostly more negative than the measured ones.", "threshold_shift_of_all_cells_V": {"mean": 0.101, "standard_error": 0.066, "cells": 125, "mean_from_the_stack_with_no_layer": 0.368}, "r2SCAN": {"vacuum_step_hafnia_less_silica_eV": -4.095, "slab_gap_eV": 1.837, "highest_filled_state_shares": {"O": 0.96, "Si": 0.03, "Hf": 0.0, "Al": 0.01, "Ta": 0.0}, "lowest_empty_state_shares": {"O": 0.4, "Si": 0.0, "Hf": 0.59, "Al": 0.0, "Ta": 0.01}, "threshold_shift_V": 2.273, "largest_force_left_eV_per_angstrom": 0.111, "dopants": {"Al": {"effective_coordination_number": 4.1, "oxygen_bond_angstrom": 1.797, "share_of_its_oxygens_on_Si": 0.31, "share_of_its_oxygens_on_Hf": 0.62}, "Ta": {"effective_coordination_number": 4.77, "oxygen_bond_angstrom": 1.919, "share_of_its_oxygens_on_Si": 0.35, "share_of_its_oxygens_on_Hf": 0.65}}, "Si_O_Si_bridges": 41, "oxygens_on_one_Si": 14, "O_O_bonds": 0}, "structure_from_the_learned_potentials": {"cell_angstrom": [10.5, 10.5, 29.0], "elements": "O O Si O O O O O O Si Si Si Si O O Si O Si O O O Si Si O O Si O O Si O O O O Si O Si Si O O Si O O O O O O O O Si O O O Si O O O O Si Si Si Si O Si Si O O O O O Si O O Hf O O Hf O Hf Hf O O O Hf Hf O O Hf O Hf O Hf O O O Hf O Hf O O O O O Hf O O O O O O O O O O O O O O O O Hf O O Hf Hf O O O Hf O O Hf Hf O O O Hf O O Hf Hf O Hf Hf Hf O Al Ta O O O O O O O O Ta Al Al O O O Ta Ta O Al O O O", "tags": "110010010100100011101110111010101001111001101001011001010110000100111010212121212121211122222212111112212222111211112111111211222211222212212122111111111111111111111111", "positions_angstrom": [[5.575, 4.225, 12.886], [4.494, 8.46, 9.95], [0.344, 5.976, 6.196], [9.718, 9.804, 5.385], [6.914, 2.478, 9.906], [4.152, 6.838, 7.883], [7.251, 0.693, 5.269], [9.65, 6.388, 11.188], [0.529, 8.757, 7.504], [5.748, 10.434, 13.546], [0.458, 9.596, 8.876], [3.5, 6.407, 6.456], [5.694, 5.376, 11.738], [6.832, 5.11, 6.746], [0.654, 3.058, 7.928], [5.507, 4.121, 6.615], [7.034, 10.236, 9.738], [8.192, 9.328, 10.515], [8.028, 5.458, 9.18], [6.113, 8.684, 7.889], [1.534, 2.482, 10.292], [5.45, 3.203, 9.668], [8.156, 6.405, 10.49], [4.323, 5.068, 6.0], [0.474, 9.542, 12.426], [1.903, 9.659, 11.54], [6.651, 3.18, 20.026], [5.189, 3.599, 8.123], [0.434, 2.114, 9.249], [5.562, 2.706, 5.743], [7.244, 5.819, 11.681], [8.28, 10.356, 7.473], [4.356, 2.25, 10.291], [6.818, 10.139, 8.156], [4.544, 0.043, 5.353], [10.267, 5.939, 12.599], [1.605, 3.775, 13.3], [5.421, 9.318, 12.404], [9.613, 9.34, 9.717], [5.759, 1.071, 5.906], [3.595, 9.379, 7.504], [4.819, 6.723, 12.0], [7.726, 2.69, 12.297], [9.48, 6.137, 7.126], [0.889, 6.938, 13.249], [8.721, 3.647, 7.477], [3.735, 7.748, 5.494], [1.621, 9.267, 9.979], [0.486, 8.895, 5.87], [9.47, 2.309, 9.991], [7.67, 7.831, 9.963], [1.92, 6.02, 6.674], [4.563, 8.34, 8.308], [4.989, 10.057, 14.951], [1.916, 9.595, 5.425], [5.339, 4.69, 10.341], [0.292, 7.362, 5.3], [4.459, 8.255, 11.575], [8.143, 1.959, 10.859], [8.717, 0.44, 6.001], [3.476, 9.358, 5.875], [0.119, 4.393, 5.718], [10.071, 3.192, 6.712], [6.318, 2.822, 13.159], [9.642, 1.796, 6.0], [0.574, 0.648, 8.5], [2.934, 8.51, 12.107], [2.599, 0.556, 11.821], [5.424, 1.438, 12.969], [8.234, 5.179, 7.614], [8.52, 0.428, 11.466], [5.866, 0.78, 7.502], [6.693, 5.782, 22.204], [1.378, 7.898, 18.086], [4.944, 6.895, 21.913], [8.638, 9.041, 19.684], [6.692, 4.409, 23.676], [4.938, 4.259, 19.549], [1.445, 3.118, 23.304], [6.663, 0.365, 19.93], [3.195, 4.409, 23.675], [9.07, 9.88, 17.897], [8.444, 8.368, 23.3], [3.056, 1.513, 18.28], [1.446, 9.624, 21.717], [1.078, 2.557, 18.705], [8.235, 1.66, 15.169], [4.857, 0.186, 17.886], [3.193, 5.782, 22.202], [3.193, 9.659, 23.676], [10.194, 0.535, 22.2], [10.194, 4.412, 23.677], [3.194, 1.968, 23.731], [6.694, 7.218, 23.729], [1.461, 9.211, 19.626], [1.445, 4.373, 21.72], [10.363, 6.463, 18.196], [10.055, 5.064, 19.88], [3.29, 3.033, 19.671], [3.252, 8.204, 19.72], [5.12, 2.714, 18.102], [8.442, 4.373, 21.721], [8.444, 3.118, 23.304], [1.486, 0.115, 18.23], [10.194, 1.97, 23.728], [3.193, 7.218, 23.727], [4.944, 1.647, 21.914], [10.194, 7.221, 23.728], [7.402, 1.195, 16.999], [8.554, 7.46, 17.944], [0.11, 6.871, 16.116], [8.442, 9.623, 21.716], [10.104, 0.11, 20.107], [2.972, 7.143, 16.0], [1.392, 2.232, 13.816], [3.278, 0.284, 20.048], [8.443, 6.898, 21.912], [3.247, 5.524, 20.074], [10.23, 7.931, 19.928], [6.526, 7.004, 18.167], [1.654, 5.354, 18.038], [7.041, 5.576, 19.703], [1.44, 7.782, 14.933], [6.693, 0.532, 22.203], [9.312, 3.325, 15.105], [6.639, 8.302, 19.663], [10.193, 9.661, 23.67], [1.445, 8.368, 23.3], [4.943, 9.62, 21.719], [1.445, 1.65, 21.913], [10.12, 1.242, 18.366], [1.605, 4.212, 19.658], [4.945, 4.371, 21.718], [6.695, 1.968, 23.73], [6.694, 9.659, 23.675], [4.944, 8.366, 23.302], [8.256, 8.691, 12.098], [8.444, 1.649, 21.912], [3.193, 0.532, 22.204], [3.138, 6.854, 17.947], [1.443, 6.898, 21.912], [4.829, 9.446, 19.583], [10.193, 5.784, 22.204], [4.945, 3.117, 23.302], [1.604, 9.78, 15.029], [8.615, 8.747, 16.547], [10.048, 4.955, 15.373], [6.72, 2.788, 14.724], [9.39, 4.988, 17.192], [2.91, 3.577, 12.432], [8.632, 2.593, 18.904], [10.162, 1.297, 16.407], [9.36, 8.906, 14.965], [9.221, 5.804, 13.904], [9.789, 0.95, 14.026], [6.691, 1.778, 18.621], [5.352, 9.508, 16.526], [2.931, 2.196, 11.252], [7.367, 0.044, 14.018], [4.806, 8.212, 17.767], [4.962, 5.656, 18.037], [1.151, 1.068, 15.206], [9.269, 9.787, 13.209], [2.493, 1.729, 16.369], [8.288, 4.168, 19.883], [1.349, 4.576, 14.787], [6.863, 8.553, 16.562], [0.409, 4.452, 12.427]]}, "structure_after_r2SCAN": {"cell_angstrom": [10.5, 10.5, 29.0], "elements": "O O Si O O O O O O Si Si Si Si O O Si O Si O O O Si Si O O Si O O Si O O O O Si O Si Si O O Si O O O O O O O O Si O O O Si O O O O Si Si Si Si O Si Si O O O O O Si O O Hf O O Hf O Hf Hf O O O Hf Hf O O Hf O Hf O Hf O O O Hf O Hf O O O O O Hf O O O O O O O O O O O O O O O O Hf O O Hf Hf O O O Hf O O Hf Hf O O O Hf O O Hf Hf O Hf Hf Hf O Al Ta O O O O O O O O Ta Al Al O O O Ta Ta O Al O O O", "tags": "110010010100100011101110111010101001111001101001011001010110000100111010212121212121211122222212111112212222111211112111111211222211222212212122111111111111111111111111", "positions_angstrom": [[5.689, 4.29, 12.938], [4.493, 8.471, 9.95], [0.344, 5.976, 6.196], [9.718, 9.804, 5.385], [7.01, 2.534, 9.948], [4.152, 6.838, 7.883], [7.251, 0.693, 5.269], [9.707, 6.389, 10.946], [0.529, 8.757, 7.504], [5.905, 10.493, 13.392], [0.458, 9.596, 8.876], [3.5, 6.407, 6.456], [5.761, 5.382, 11.729], [6.832, 5.11, 6.746], [0.654, 3.058, 7.928], [5.507, 4.121, 6.615], [7.049, 10.228, 9.744], [8.186, 9.261, 10.429], [7.968, 5.392, 9.171], [6.113, 8.684, 7.889], [1.623, 2.431, 10.255], [5.524, 3.186, 9.639], [8.16, 6.383, 10.407], [4.323, 5.068, 6.0], [0.645, 9.51, 12.348], [2.049, 9.666, 11.456], [6.946, 3.182, 19.724], [5.189, 3.599, 8.123], [0.486, 2.118, 9.232], [5.562, 2.706, 5.743], [7.312, 5.826, 11.657], [8.28, 10.356, 7.473], [4.487, 2.135, 10.189], [6.818, 10.139, 8.156], [4.544, 0.043, 5.353], [10.396, 5.946, 12.31], [1.795, 3.845, 13.009], [5.567, 9.349, 12.287], [9.638, 9.292, 9.724], [5.759, 1.071, 5.906], [3.595, 9.379, 7.504], [4.907, 6.742, 11.994], [7.859, 2.71, 12.361], [9.48, 6.137, 7.126], [1.068, 6.904, 12.884], [8.721, 3.647, 7.477], [3.735, 7.748, 5.494], [1.678, 9.259, 9.934], [0.486, 8.895, 5.87], [9.566, 2.381, 10.026], [7.639, 7.795, 9.884], [1.92, 6.02, 6.674], [4.563, 8.34, 8.308], [5.122, 10.116, 14.769], [1.916, 9.595, 5.425], [5.365, 4.64, 10.38], [0.292, 7.362, 5.3], [4.564, 8.268, 11.554], [8.245, 2.025, 10.87], [8.717, 0.44, 6.001], [3.476, 9.358, 5.875], [0.119, 4.393, 5.718], [10.071, 3.192, 6.712], [6.405, 2.872, 13.161], [9.642, 1.796, 6.0], [0.574, 0.648, 8.5], [3.047, 8.533, 12.161], [2.776, 0.539, 11.744], [5.54, 1.498, 12.862], [8.234, 5.179, 7.614], [8.611, 0.482, 11.418], [5.866, 0.78, 7.502], [7.014, 5.74, 21.862], [1.691, 7.947, 17.709], [5.265, 6.854, 21.571], [8.946, 9.016, 19.343], [7.012, 4.368, 23.334], [5.255, 4.285, 19.172], [1.766, 3.077, 22.962], [6.998, 0.35, 19.636], [3.516, 4.368, 23.333], [9.439, 9.867, 17.582], [8.765, 8.327, 22.958], [3.344, 1.533, 17.914], [1.768, 9.582, 21.376], [1.365, 2.551, 18.451], [8.471, 1.773, 14.9], [5.225, 0.236, 17.625], [3.514, 5.74, 21.86], [3.514, 9.618, 23.334], [10.515, 0.494, 21.858], [10.515, 4.37, 23.335], [3.515, 1.927, 23.389], [7.015, 7.177, 23.387], [1.777, 9.222, 19.268], [1.766, 4.332, 21.379], [10.691, 6.503, 17.84], [10.374, 5.091, 19.564], [3.609, 3.05, 19.272], [3.554, 8.195, 19.358], [5.472, 2.764, 17.74], [8.763, 4.332, 21.38], [8.765, 3.076, 22.962], [1.788, 0.14, 17.887], [10.515, 1.929, 23.386], [3.514, 7.176, 23.385], [5.265, 1.605, 21.572], [10.515, 7.18, 23.386], [7.795, 1.209, 16.767], [8.843, 7.467, 17.643], [0.418, 6.94, 15.766], [8.763, 9.582, 21.374], [10.414, 0.094, 19.785], [3.204, 7.234, 15.536], [1.578, 2.291, 13.481], [3.572, 0.275, 19.723], [8.764, 6.856, 21.571], [3.571, 5.482, 19.787], [10.553, 7.926, 19.586], [6.807, 7.034, 17.799], [1.984, 5.394, 17.697], [7.331, 5.571, 19.365], [1.677, 7.907, 14.447], [7.014, 0.491, 21.862], [9.492, 3.449, 14.767], [6.919, 8.29, 19.324], [10.514, 9.62, 23.328], [1.766, 8.327, 22.958], [5.264, 9.578, 21.377], [1.766, 1.608, 21.572], [10.4, 1.264, 18.053], [1.926, 4.235, 19.306], [5.266, 4.33, 21.377], [7.016, 1.927, 23.388], [7.015, 9.618, 23.333], [5.265, 8.324, 22.961], [8.314, 8.685, 12.006], [8.764, 1.608, 21.571], [3.514, 0.491, 21.863], [3.42, 6.91, 17.43], [1.764, 6.857, 21.57], [5.116, 9.428, 19.26], [10.514, 5.742, 21.863], [5.266, 3.076, 22.96], [1.855, 9.873, 14.792], [8.925, 8.759, 16.258], [10.307, 5.046, 15.046], [6.806, 2.779, 14.722], [9.698, 5.034, 16.883], [3.12, 3.666, 12.177], [8.944, 2.622, 18.626], [10.441, 1.469, 16.122], [9.628, 8.936, 14.694], [9.385, 5.901, 13.642], [10.006, 0.994, 13.794], [6.984, 1.786, 18.332], [5.676, 9.564, 16.26], [3.068, 2.172, 11.124], [7.518, 0.095, 13.886], [5.085, 8.254, 17.398], [5.235, 5.708, 17.692], [1.381, 1.154, 14.889], [9.393, 9.852, 12.982], [2.743, 1.829, 16.059], [8.596, 4.19, 19.539], [1.602, 4.618, 14.503], [7.174, 8.609, 16.288], [0.529, 4.452, 12.183]]}, "run_times": ["melt and quench of 2 cells with the learned potential PET-MAD, 64 runs (168 atoms): 2,241 to 5,120 s each on 4 vCPUs (AMD EPYC, Intel Xeon).", "r²SCAN relaxation, 128 runs (168 atoms): 85 to 1,260 s each on 16 vCPUs (AMD EPYC, Intel Xeon).", "HSE06 single point, 3 runs (168 atoms): 426 to 1,190 s each on 16 vCPUs (AMD EPYC, Intel Xeon)."]}